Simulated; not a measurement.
{"formula": "Tl3HSe2O8", "space_group": "C2/m", "property": "electric field gradients and quadrupole couplings", "method": {"name": "r²SCAN", "program": "dft", "known_error": "In our tests on 74 crystals, 83 quadrupole couplings of various elements lay typically 10% from the measured ones, and within 25% four times in five, though small ones can be far off."}, "notes": ["The gradients are for atoms at rest. Vzz is the tensor's principal value of largest size. A coupling is the size of eQVzz/h, for the isotope's tabulated quadrupole moment Q (Stone, IAEA, INDC(NDS)-0833, 2021). A site's number counts its element's sites in the structure's order.", "Spin–orbit coupling is left out, which can move the gradients at and beside Tl. In our tests it moved some heavy elements' by next to nothing, and Bi's in Bi₂Se₃ by over half.", "We haven't compared a gradient at Tl1 and Tl2 with measurement, so the known error doesn't cover it.", "Our tests had no ²H. Where water or a CH₃, NH₃ or NH₄ group turns, a measured coupling is an average, and can be far smaller.", "The remaining notes are on the crystal's structure and ground state.", "The gap in r²SCAN is typically 20 to 30% too narrow, by our tests.", "With spin–orbit coupling a gap in r²SCAN is usually too narrow, so it needn't be nearer the real one than the gap without."], "values": {"sites": {"Tl1": {"Vzz_1e21_V_per_m2": -7.43, "asymmetry": 0.2}, "Tl2": {"Vzz_1e21_V_per_m2": 4.4, "asymmetry": 0.24}, "H": {"Vzz_1e21_V_per_m2": -0.36, "asymmetry": 0.51, "isotope": "2H", "quadrupole_coupling_size_MHz": 0.025, "highest_NQR_line_MHz": 0.022}, "Se": {"Vzz_1e21_V_per_m2": 6.02, "asymmetry": 0.17}, "O1": {"Vzz_1e21_V_per_m2": 17.5, "asymmetry": 0.05, "Vzz_axis": "towards a neighbouring Se", "isotope": "17O", "quadrupole_coupling_size_MHz": 10.8, "highest_NQR_line_MHz": 3.24}, "O2": {"Vzz_1e21_V_per_m2": 15.4, "asymmetry": 0.52, "Vzz_axis": "along c (towards a neighbouring Se)", "isotope": "17O", "quadrupole_coupling_size_MHz": 9.51, "highest_NQR_line_MHz": 2.72}, "O3": {"Vzz_1e21_V_per_m2": 17.2, "asymmetry": 0.05, "Vzz_axis": "towards a neighbouring Se", "isotope": "17O", "quadrupole_coupling_size_MHz": 10.6, "highest_NQR_line_MHz": 3.19}}}, "structure": {"cell": {"a": 10.37, "b": 6.005, "c": 8.202, "beta": 112.78}, "sites": [["Tl", "2a", 0, 0, 0], ["Tl", "4i", 0.1947, 0, 0.6011], ["H", "2b", 0, 0.5, 0], ["Se", "4i", 0.4244, 0, 0.2357], ["O", "4i", 0.2768, 0, 0.2635], ["O", "4i", 0.3877, 0, 0.0144], ["O", "8j", 0.0164, 0.2733, 0.3136]], "relaxed_in": "r²SCAN", "starting_structure": "a calculated one, made by putting other elements into a structure from the Materials Project or the Crystallography Open Database and relaxing it with the learned potential PET-OMat"}, "ground_state": {"method": "r²SCAN", "program": "dft", "energy_above_hull_meV_per_atom": 9, "magnetic_order": "none"}, "notes_on_the_results": {"notes": ["By Löwdin's projections, O1's p orbital along the axis of Vzz holds 1.34 electrons, and the two across it 1.78 each on average; O2's p orbital along the axis of Vzz holds 1.38 electrons, and the two across it 1.78 each on average; O3's p orbital along the axis of Vzz holds 1.35 electrons, and the two across it 1.79 each on average. These counts move charge from anions to cations, so they compare only between sites with like neighbours, and to about 0.03 electron. In our tests such counts followed large changes of a gradient, but not always those of about 10%."]}, "run_times": {"this_property": ["r²SCAN single point with electric field gradients (14 atoms, 192 k-points): 4 s on 16 vCPUs (AMD EPYC).", "r²SCAN single point (14 atoms, 192 k-points): 5 s on 16 vCPUs (AMD EPYC).", "Together these used 2.4 vCPU-minutes."]}}